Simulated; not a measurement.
{"step": "Si3H8* → SiH3SiH2SiH2* + H*", "covered_by": "Nb*, 26 in the cell, or 16.9 a nm²", "face": "NbSi₂(10-12)", "about": "Part of a network of reactions for the thermal atomic layer deposition of NbSi2 on itself. The slab was cut from the crystal at rev-vdW-DF2's lattice (a = 4.810, c = 6.607 Å), and is 7.6 Å thick, with its lowest 52% of atoms held and Si outermost. In rev-vdW-DF2 it had the lowest surface energy, by only 1 to 3%, of 24 endings of 6 low-index faces that aren't polar, each in its smallest cell, at chemical potentials midway between those of the film's equilibria with its two neighbouring solids. In rev-vdW-DF2's tests of this slab with Cl, CO and an adatom, a finer k-mesh than the energies' moved an energy of adsorption by up to 0.006 eV (0.5%), a wider cell (where the site was the same) by 0.01 eV (1.0%), and more held layers by 0.03 eV (2.5%), where the percentages are of those energies' mean size.", "method": "Plane-wave PAW DFT in our DFT code. rev-vdW-DF2 made the structures and vibrations, from starts that learned potentials proposed, and r²SCAN+rVV10, optB88-vdW and RPBE are single points on those structures. optB88-vdW is close kin to rev-vdW-DF2, so their agreement shows little. RPBE has no dispersion, so it binds large fragments too weakly, to the slab and to each other. A star marks what is adsorbed. Energies are electronic, with no zero-point energy unless they say so. PET-MAD ran with D3 dispersion. The slab is Nb27Si60, with its lowest 45 atoms held, in a cell of 1.53 nm² by 30 Å, with a dipole correction. Its k-mesh is 2×2 shifted for structures and 3×3 shifted for energies, which are extrapolated from a Gaussian smearing of 0.2 eV. Each energy had a search for lower electronic states. rev-vdW-DF2's also tested for a magnet, and the other methods have spin only where it found one. In a bond or a structure the slab's atoms are marked (s) and the layer's (l), and z is from the slab's highest atom under the layer alone. Atoms count as bonded within 1.22 times the sum of their covalent radii plus 0.1 Å, and hollows of different stacking aren't told apart. Wavenumbers are with the slab held still, so by the reduced mass the stretch of a bond to one of its atoms is too low, by up to about half where that atom is much the lighter. The layer is held still too, so the stretch of a heavy atom's bond to one of its light atoms can be several times too low. The layer serves as the surface. Its atoms stay near their places in the lowest arrangement found in which all touch the slab, and none of the slab's moves by over about 1.8 Å. Each energy is taken against that layer alone. Whatever the equation names is added to the whole layer. Whether such a layer would form, or last at a process's temperature, isn't tested here. Each reactant and product is at its lowest found, in a cell of its own with the whole layer.", "the_layer_alone_in_rev-vdW-DF2": {"copies_by_their_bonds": {"Nb to 1 Si": 9, "Nb to 1 Nb and 2 Si": 4, "Nb to 2 Nb and 5 Si": 3, "Nb to 1 Nb and 3 Si": 3, "Nb to 3 Nb and 4 Si": 3, "Nb to 2 Nb and 3 Si": 2, "Nb to 1 Nb and 1 Si": 1, "Nb to 2 Nb and 4 Si": 1}, "contacts_of_bonding_length_between_copies": {"Nb–Nb": 82}, "it_rebuilds_the_face": "It moves atoms of the slab by up to about 1.8 Å."}, "search": "The learned potential PET-MAD began 18 scans and 40 guesses with the bonds half made, and refined the lowest. DFT tried 3 of its lowest paths, and a lower one may exist. Moves between sites are taken to be faster than the step.", "known_errors": ["Against 15 barriers of small molecules on Ru, Rh, Ir and NiAl, derived from measurements (three are those of functionals that match molecular beams, one of them RPBE), the mean absolute error was 0.41 eV (46% of the mean size) in rev-vdW-DF2, 0.50 (55%) in r²SCAN+rVV10, 0.35 (39%) in optB88-vdW and 0.16 (18%) in RPBE. On average rev-vdW-DF2 put the 7 from the gas 0.56 eV (77%) too low, the 5 splittings on the surface 0.29 eV (31%) too low and the 3 recombinations 0.28 eV (22%) too high. In rev-vdW-DF2, 29 differences between them of over 0.2 eV (0.87 on average) were 58% off, and 86% had the right sign. So rev-vdW-DF2 missed our pass mark (0.2 eV and 25%, with differences under 50% off and 85% right in sign). RPBE met it. Trends between faces are barely tested. No measured case had a halogen, a precursor or a large ligand, or was on Mo or a silicide.", "That check is of clean faces. Among spectators only two values were checked, water's binding among O on Ru and CO's barrier to burning among O on Rh (with 0.44 of a layer, against the measured 0.5), and the mean absolute error was 0.18 eV (20% of the mean size) in rev-vdW-DF2, 0.33 (37%) in r²SCAN+rVV10, 0.18 (21%) in optB88-vdW and 0.27 (30%) in RPBE. These are too few for a pass.", "A lower arrangement may exist. A fragment that is no step's reactant has seldom had such a start.", "Of 161 random states and tops on covered faces, a search twice as long from another seed found one lower by over 0.1 eV for 29 (18%), by 1.12 eV at most, and only a higher one for 25. It found one for 1 of the 2 that had none.", "In 14 random cases with no spin in the narrower cells, VASP's r²SCAN+rVV10 gave the saddles' heights over their two ends within 0.008 eV of this program's on average (1.0% of their mean size), and 0.04 eV at worst."], "outcome": "On the lowest proposed path DFT found no saddle, and its start relaxed straight to the products. The top is no stationary point: DFT relaxed it with its reacting coordinates held where PET-MAD's path was highest, and with springs on any other bond within the adsorbate that was about to part.", "top_above_the_free_molecule_eV": {"covered": {"rev-vdW-DF2": -2.44, "r²SCAN+rVV10": -2.76, "optB88-vdW": -2.38, "RPBE": -1.44, "range": "1.32 eV, 59% of their mean size (0.38 eV without RPBE)", "signs": "agree"}, "clean": {"rev-vdW-DF2": -1.5, "r²SCAN+rVV10": -1.55, "optB88-vdW": -1.07, "RPBE": -0.12}}, "top_above_the_products_eV": {"covered": {"rev-vdW-DF2": 2.64, "r²SCAN+rVV10": 2.77, "optB88-vdW": 2.48, "RPBE": 2.21, "range": "0.56 eV, 22% of their mean size (0.29 eV without RPBE)"}}, "rates": {"about": "By transition-state theory, at kT/h over the highest in free energy of the top and the two sides, with no tunnelling, diffusion or count of equivalent paths. Where two fragments meet, a constant is per site, and is to be multiplied by both coverages. The adsorbate's atoms vibrate harmonically on a rigid slab, with imaginary modes and those under 50 cm⁻¹ raised to that, which understates the entropy of what is loosely bound. They leave out the layer's own vibrations and the entropy of its arrangements. The reactants apart have no energy here, so no rise to them is counted.", "°C": [200, 300, 400], "backward": {"rev-vdW-DF2_zero_point_change_to_the_top_eV": 0.03, "rev-vdW-DF2_prefactor_over_the_top_at_300_°C_per_s": "9.5e+13", "log10_rate_constant_per_s": {"rev-vdW-DF2": [-14.6, -9.5, -6.0], "r²SCAN+rVV10": [-15.9, -10.6, -6.9], "optB88-vdW": [-12.9, -8.1, -4.8], "RPBE": [-10.0, -5.8, -2.8], "range": [5.9, 4.8, 4.1], "range_without_RPBE": [3.0, 2.5, 2.1]}}}, "in_rev-vdW-DF2": {"apart": {"H*": "H to 3 Nb", "SiH3SiH2SiH2*": "Si to 4 Nb; H to 1 Nb (×5); Si to 1 Nb; Si to 2 Nb"}, "along_the_path": {"top": {"eV_against_the_top_on_the_structures_mesh": 0.0, "parting_Si8–H9_Å": 1.72, "bonded": "Si to 1 Nb; H to 1 Nb (×4); Si to 2 Nb"}, "after": {"eV_against_the_top_on_the_structures_mesh": -2.35, "parting_Si8–H9_Å": 3.62, "bonded": "Si to 2 Nb (×2); H to 1 Nb (×3); H to 2 Nb; Si to 4 Nb; H to 3 Nb"}}, "at_the_top": {"bonds_to_the_slab_Å": {"Si1–Nb(l)": [2.85], "H3–Nb(l)": [2.15], "H4–Nb(l)": [2.22], "Si8–Nb(l)": [2.63, 2.63], "H9–Nb(l)": [1.96], "H10–Nb(l)": [1.93]}, "own_bonds_Å": {"Si1–H2": 1.49, "Si1–H3": 1.55, "Si1–H4": 1.55, "Si1–Si5": 2.34, "Si5–H6": 1.5, "Si5–H7": 1.5, "Si5–Si8": 2.37, "Si8–H9": 1.72, "Si8–H10": 1.73, "Si8–H11": 1.5}, "bader_charge_e": -0.88, "bader_charges_e": {"Si1": 1.57, "Si5": 1.41, "Si8": 1.16}, "work_function_eV": {"the_layer_alone": 4.15, "with_it": 4.14}, "wavenumbers_cm-1": "75i 38 50 102 134 187 252 279 308 385 392 424 481 504 542 608 631 669 711 779 882 897 910 1065 1096 1307 1370 1790 1844 2090 2117 2136 2165", "structure_Å": "Si1 0.00 0.00 4.44; H2 -0.42 1.38 4.81; H3 -0.25 -0.14 2.92; H4 1.55 0.01 4.41; Si5 -0.84 -1.89 5.53; H6 -0.57 -1.78 7.00; H7 -2.32 -1.89 5.32; Si8 0.28 -3.66 4.42; H9 -1.02 -4.79 4.36; H10 1.49 -2.56 3.87; H11 1.08 -4.37 5.47; Nb(l) 1.75 -0.53 2.26; Nb(l) -1.17 -4.57 2.42; Nb(l) 1.38 -3.26 2.07"}}, "notes": ["Si3H8* has no energy on this layer, as no state was found in which both stay whole.", "Past the top further bonds part, to give SiH2SiH2SiH2* + 2 H*, so the path doesn't end at the equation's products."], "doubts": ["Some of these results are doubtful; see the notes after them."], "notes_on_the_results": {"doubts": ["H* moves an atom of the slab or the layer by 1.6 Å, so it doesn't simply lie on the face as that was cut.", "In rev-vdW-DF2 2 of 5 starts of H* didn't stay as they were. The lowest of those moved an atom of the surface by 1.6 Å, 0.04 eV above the given state.", "SiH3SiH2SiH2* moves an atom of the slab or the layer by 1.46 Å, so it doesn't simply lie on the face as that was cut.", "In rev-vdW-DF2 2 of 3 starts of SiH3SiH2SiH2* didn't stay as they were. The lowest of those became SiH2SiH2SiH2* + H*, 0.47 eV below the given state, which may be short-lived.", "The top moves distant atoms of the slab or the layer by up to 0.41 Å, so its energy may include a change of the face itself.", "The layer itself may not last. In rev-vdW-DF2 a structure of it in which one of the slab's atoms left its site lay 1.15 eV lower, and was set aside."]}, "run_times": ["a search for a fragment's layers with the learned potential PET-MAD (117 atoms): 2,998 s on 16 vCPUs (AMD EPYC).", "anneals by molecular dynamics, and relaxations with a learned potential, and not DFT (113 atoms): 100 s on one shared H100.", "relaxations with a learned potential, and not DFT (113 atoms): 2 s on one shared H100.", "rev-vdW-DF2 relaxation of a slab in our DFT code, 5 runs (113 atoms): 138 to 386 s each on 16 vCPUs (AMD EPYC).", "rev-vdW-DF2 single point on a slab in our DFT code, with a search for lower electronic states, 6 runs (113 to 124 atoms): 48 to 1,480 s each on 16 vCPUs (AMD EPYC, Intel Xeon).", "a search for a fragment's poses with the learned potential PET-MAD (124 atoms): 1,822 s on 16 vCPUs (AMD EPYC).", "a search for a step's saddles with the learned potential PET-MAD (124 atoms): 2,498 s on 16 vCPUs (AMD EPYC).", "rev-vdW-DF2 search for a saddle and its ends in our DFT code, with the learned potential PET-MAD choosing the steps (124 atoms): 6,020 s on 16 vCPUs (Intel Xeon).", "r²SCAN+rVV10 single point on a slab in our DFT code, with a search for lower electronic states, 3 runs (113 to 124 atoms): 246 to 507 s each on 16 vCPUs (AMD EPYC, Intel Xeon).", "optB88-vdW single point on a slab in our DFT code, with a search for lower electronic states, 3 runs (113 to 124 atoms): 126 to 185 s each on 16 vCPUs (Intel Xeon).", "RPBE single point on a slab in our DFT code, with a search for lower electronic states, 3 runs (113 to 124 atoms): 65 to 100 s each on 16 vCPUs (AMD EPYC, Intel Xeon).", "rev-vdW-DF2 force constants of an adsorbate by finite differences in our DFT code, 2 runs (124 atoms): 777 to 1,148 s each on 16 vCPUs (Intel Xeon)."]}